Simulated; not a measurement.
{"formula": "Sr2RhCu", "space_group": "Amm2", "property": "relaxed structure and formation energy", "method": {"name": "r²SCAN", "program": "dft", "known_error": "On alloys and other crystals with few anions or none in our tests, it missed measured formation enthalpies by 0.05 eV per atom and volumes by 1.5% on average. Its competing phases and elements may have used any of our builds. Put on one zero, their energies agreed within 0.13 meV per atom in nine of ten, but about one magnetic run in fifty ended in another state."}, "notes": ["A learned potential took the relaxation's first steps, and DFT finished it. No distortion of lower symmetry was looked for, except any that an order of spins or orbitals brings, so the crystal may be unstable against one.", "The hull is built from a list of measured and predicted phases of these elements, in the same method. Most of those were relaxed by a learned potential and then loosely by DFT, which in a few left the potential's cell as it was.", "In our tests the cohesive energies of 22 transition metals missed by 0.4 eV per atom on average, and a compound carries its elements' errors in proportion.", "The states at the Fermi level are averaged over about 0.1 eV.", "A label such as Sr1 counts that element's sites, in the structure's order.", "The formation energy is relative to fcc Sr (ferromagnetic in r²SCAN, unlike the real metal; the moments lower that metal by about 8 meV per Sr atom), fcc Rh and fcc Cu."], "values": {"formation_energy_eV_per_atom": -0.179, "energy_above_hull_meV_per_atom": 38, "cohesive_energy_eV_per_atom": 3.41, "band_gap_eV": 0.0, "states_at_fermi_level_per_eV_per_atom": 0.37, "unenhanced_sommerfeld_coefficient_mJ_per_K2_per_mol_of_atoms": 0.86, "density_g_per_cm3": 5.29, "volume_Å3_per_atom": 26.8, "magnetic_order": "none", "dimensions_of_bonding": 3, "is_polar": true, "nearest_neighbours_Å": {"Rh–Cu": 2.45, "Sr–Rh": 3.07, "Sr–Cu": 3.08}, "neighbours": {"Sr1": "3 Rh (2 at 3.07 and 1 at 3.41 Å), 4 Cu at 3.27 Å and 6 Sr (2 at 3.79 and 4 at 3.94 Å)", "Sr2": "3 Cu (2 at 3.08 and 1 at 3.39 Å), 4 Rh at 3.27 Å and 6 Sr (2 at 3.79 and 4 at 3.94 Å)", "Rh": "2 Cu at 2.45 Å (125° apart) and 7 Sr (2 at 3.07, 4 at 3.27 and 1 at 3.41 Å)", "Cu": "2 Rh at 2.45 Å (125° apart) and 7 Sr (2 at 3.08, 4 at 3.27 and 1 at 3.39 Å)"}, "lowest_mixture_of_other_formulas": [{"formula": "Sr5Rh2", "space_group": "C2/c", "share_of_atoms": 0.583, "formation_energy_eV_per_atom": -0.195, "structure_is_from": "Alexandria"}, {"formula": "SrRhCu4", "space_group": "Cmmm", "share_of_atoms": 0.357, "formation_energy_eV_per_atom": -0.145, "structure_is_from": "our own calculations"}, {"formula": "Sr2Rh2Cu", "space_group": "Immm", "share_of_atoms": 0.059, "formation_energy_eV_per_atom": -0.216, "structure_is_from": "Alexandria"}], "energy_above_that_mixture_meV_per_atom": -1}, "structure": {"cell": {"a": 4.356, "b": 4.463, "c": 11.028}, "sites": [["Sr", "2a", 0, 0, 0], ["Sr", "2b", 0.5, 0, 0.2814], ["Rh", "2a", 0, 0, 0.6912], ["Cu", "2b", 0.5, 0, 0.5888]], "relaxed_in": "r²SCAN", "before_relaxation": {"source": "a calculated one from the Alexandria database", "space_group": "Amm2", "cell": {"a": 4.382, "b": 4.454, "c": 11.176}, "sites": [["Sr", "2a", 0, 0, 0], ["Sr", "2b", 0.5, 0, 0.2813], ["Rh", "2a", 0, 0, 0.6952], ["Cu", "2b", 0.5, 0, 0.5868]]}}, "notes_on_the_results": {"notes": ["The crystal lies 38 meV per atom above another structure of this formula, one from OQMD in space group R3m. That structure has a formation energy of −0.218 eV per atom and 31.2 Å³ per atom, and is listed with 4 atoms in its primitive cell. On its own mesh of k-points, that structure's gap is zero in r²SCAN.", "No lower state came from starting with parallel or opposed spins."]}, "run_times": {"relaxation_and_ground_state": ["The learned potential PET-MAD, first guess at the structure, which DFT may not use (4 atoms): 13 s on 4 vCPUs (Intel Xeon).", "r²SCAN single point, 9 runs: from 12 s (4 atoms, 288 k-points, light settings) to 73 s (8 atoms, 144 k-points, spin-polarised, light settings) on 4 vCPUs (Intel Xeon), summing to 5.5 min.", "r²SCAN relaxation (4 atoms, 420 k-points, 4 steps): 32 s on 4 vCPUs (Intel Xeon).", "r²SCAN relaxation (4 atoms, 1,944 k-points, 6 steps): 54 s on 16 vCPUs (Intel Xeon).", "r²SCAN single point with band energies (4 atoms, 400 k-points, bands at 351 k-points): 28 s on 4 vCPUs (Intel Xeon).", "Together these used 41 vCPU-minutes."]}}